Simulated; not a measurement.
{"formula": "CeIrSiH", "space_group": "P4/nmm", "property": "band gap", "method": {"name": "HSE06, without phonons or spin–orbit coupling", "program": "dft", "known_error": "In our tests HSE06 closed several narrow gaps, of up to 0.3 eV, and an optical one of 0.75 eV. A zero can also be false where the real crystal has a lower symmetry."}, "notes": ["The run keeps the crystal's symmetry, so it could miss a gap that needs orbitals or charges to order.", "The remaining notes are on the crystal's structure and ground state.", "r²SCAN leaves the 4f electron of trivalent Ce at the Fermi level, which can make an insulator a metal. A partly filled 4f shell has several states in r²SCAN, and a calculation can end in one that is up to 0.1 eV per atom above the lowest.", "r²SCAN can give a metal moments that are too large, or that the real one lacks, and can choose the wrong order."], "caution": "The crystal's structure or ground state is in some doubt; see the notes after the results.", "values": {"band_gap_eV": 0.0, "sizes_of_the_largest_moments_within_atomic_spheres_μB": {"Ce": 0.94}}, "structure": {"origin_choice": 2, "cell": {"a": 4.072, "c": 7.698}, "sites": [["Ce", "2c", 0.25, 0.25, 0.3333], ["Ir", "2a", 0.75, 0.25, 0], ["Si", "2c", 0.25, 0.25, 0.8345], ["H", "2b", 0.75, 0.25, 0.5]], "relaxed_in": "r²SCAN", "starting_structure": "a calculated one, made by putting other elements into a structure from the Materials Project or the Crystallography Open Database and relaxing it with the learned potential PET-OMat"}, "ground_state": {"method": "r²SCAN", "program": "dft", "energy_above_hull_meV_per_atom": 0, "band_gap_eV": 0.0, "band_gap_with_spin_orbit_eV": 0.0, "magnetic_order": "antiferromagnetic"}, "notes_on_the_results": {"notes": ["The remaining notes are on the crystal's structure and ground state.", "In its magnetic order, a distortion shifts atoms by up to 0.01 Å, which is averaged out in the structure that is given."]}, "run_times": {"this_property": ["HSE06 single point with band energies, 2 runs (16 atoms, 72 k-points, bands at 15 k-points, spin-polarised): 17 min to 2.8 h each on 16 vCPUs (Intel Xeon).", "PBEsol+U single point, 3 runs (16 atoms, 12 k-points, spin-polarised): 20 s to 3.6 min each on 4 vCPUs (Intel Xeon), summing to 4.6 min.", "PBEsol+U search for the lowest filling of the orbitals (16 atoms, 12 k-points, spin-polarised, light settings): 64 s on 4 vCPUs (Intel Xeon).", "Together these used 50 vCPU-hours."]}}